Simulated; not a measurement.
{"formula": "Ca10V6O25", "space_group": "P-6", "property": "large polarons", "method": {"name": "r²SCAN, by Fröhlich's model and Feynman's solution of it, from the band masses, the Born charges and the vibrations at Γ", "program": "dft", "known_error": "In our tests on six simple semiconductors and halides, the electrons' coupling lay within 20% of the value that follows from measurements in five (listed by Devreese, arXiv:cond-mat/0004497) and was half of it in CuCl (whose measured phonon we took from memory), and holes, edges of d or f bands and compounds of Pb, Bi or Po weren't tested."}, "notes": ["Masses are in electron masses, at the polar phonons' energy from each band edge, and α is the Fröhlich coupling. The model leaves out short-range forces, which can trap a carrier whatever its α.", "The remaining notes are on the crystal's structure and ground state.", "In our tests on thirteen oxides of pentavalent V, the gap in r²SCAN was from 13% narrower than the measured one to 30% wider, and more often wider."], "caution": "Some of these results are doubtful; see the notes after them.", "values": {"electron_frohlich_coupling": null, "electron_polaron_binding_meV": null, "electron_polaron_mass_m_e": null, "hole_frohlich_coupling": null, "hole_polaron_binding_meV": null, "hole_polaron_mass_m_e": null, "mean_longitudinal_polar_phonon_meV": null}, "structure": {"cell": {"a": 9.943, "c": 6.86}, "sites": [["Ca", "2g", 0, 0, 0.2448], ["Ca", "2h", "1/3", "2/3", 0.2513], ["Ca", "3j", 0.459, 0.1013, 0], ["Ca", "3k", 0.3834, 0.3233, 0.5], ["V", "3j", 0.0863, 0.7201, 0], ["V", "3k", 0.0263, 0.3045, 0.5], ["O", "1e", "2/3", "1/3", 0], ["O", "3j", 0.0243, 0.8506, 0], ["O", "3j", 0.19, 0.4749, 0], ["O", "3k", 0.076, 0.8802, 0.5], ["O", "3k", 0.1581, 0.4982, 0.5], ["O", "6l", 0.0216, 0.6003, 0.1979], ["O", "6l", 0.3436, 0.097, 0.3069]], "relaxed_in": "r²SCAN", "starting_structure": "a calculated one from the Alexandria database"}, "ground_state": {"method": "r²SCAN", "program": "dft", "energy_above_hull_meV_per_atom": 0, "magnetic_order": "none"}, "notes_on_the_results": {"notes": ["A vibration at Γ is too near zero to tell whether the crystal would distort. It lies at 20i cm⁻¹, and its kinetic energy is 66% O and 28% Ca.", "ε∞ is 3.36. What follows is for the undistorted crystal, and leaves out any vibration that stays imaginary with the long wave's own field. By the others, 1/ε∞ − 1/ε₀, as a mean over directions, is 0.199. The longitudinal polar modes that screen most lie between 24 and 116 meV. One mean stands for them only roughly. Of all this, only ε∞ counts as a value.", "Electrons, at A: the conductivity mass is 12, and α uses ⟨√m⟩² = 22. Summed over the polar modes, α is 16.15, and with a mean phonon of 52 meV the length √(ħ/2mω) is 1.8 Å. The polaron is bound by 1590 meV, and its mass is 16000. By direction and band, the masses run from about 11 to 56 or more, so one mass stands for them only roughly. The polaron's binding and mass are unsure, since so strongly coupled a carrier may well trap itself and hop, which a large polaron's model doesn't describe. None of these numbers for the electrons counts as a value, since the crystal may distort, and since their band is so far from a parabola that the fitted conductivity mass may be far too light.", "Holes, at K: the conductivity mass is 19, and α uses ⟨√m⟩² = 34. Summed over the polar modes, α is 20.06, and with a mean phonon of 52 meV the length √(ħ/2mω) is 1.5 Å. The polaron is bound by 2360 meV, and its mass is 180000. With the band's anisotropy, the coupling is taken to add to the polaron's mass as α = 26.80 would in a round band. By direction and band, the masses run from about 10 to 160 or more, so one mass stands for them only roughly. The polaron's binding and mass are unsure, since so strongly coupled a carrier may well trap itself and hop, which a large polaron's model doesn't describe. None of these numbers for the holes counts as a value, since the crystal may distort.", "The remaining notes are on the crystal's structure and ground state.", "Learned potentials relaxed some other structures of this formula and put them higher, and DFT didn't calculate them, so one may still be lower."]}, "run_times": {"this_property": ["r²SCAN DFPT Γ-point phonons, permittivity and Born charges with their ground state (41 atoms, 36 k-points, further k-points of its own for the field's response): 3.8 min on 16 vCPUs (AMD EPYC).", "r²SCAN single point with band energies, 2 runs (41 atoms, 36 k-points): 49 s (bands at 49 k-points) and 68 s (bands at 71 k-points) on 16 vCPUs (AMD EPYC).", "r²SCAN single point with band energies (41 atoms, 36 k-points, bands at 1 k-point): 39 s on 4 vCPUs (AMD EPYC).", "Together these used 95 vCPU-minutes."]}}